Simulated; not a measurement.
{"formula": "NbF5", "space_group": "C2/m", "property": "relaxed structure and ground state", "method": {"name": "r²SCAN-L", "program": "VASP 6.6.1", "in_general": "The crystal is relaxed with density functional theory in VASP, a plane-wave PAW code, using r²SCAN-L, a meta-GGA functional that takes the density's Laplacian in place of the orbitals' kinetic energy, with spin. DFT starts from a learned potential's guess (PET-MAD or PET-OMat) where that lies near the starting structure, and from the starting structure too where the guess goes far. A few collinear magnetic orders are tried wherever a moment survives, and the relaxation keeps the starting symmetry unless such an order lowers it. All this is at 0 K, for perfectly ordered crystals, without zero-point energy, spin–orbit coupling, a Hubbard U or long-range dispersion forces. VASP gives the energies, forces and stresses, and our own optimiser moves the atoms and the cell, with the stress corrected for the finite cutoff. With moments it converges badly in VASP at these settings. In our tests on 16 small magnets a tenth of its runs failed, and only four crystals had a result after four or more hours on 16 CPUs. Four elements that it doesn't take here converged in it to energies that seem too low by over 0.1 eV per atom, and a compound could do the same.", "caveats": ["In our tests this functional took one or more elements, which it isn't run on, to energies that seem too low by over 0.1 eV per atom. A compound could do the same."]}, "structure": {"cell": {"a": 9.606, "b": 14.479, "c": 5.041, "beta": 97.56}, "sites": [["Nb", "4g", 0, 0.2027, 0], ["Nb", "4i", 0.2593, 0, 0.7455], ["F", "4i", 0.13, 0, 0.4373], ["F", "4i", 0.3396, 0, 0.105], ["F", "8j", 0.1099, 0.1844, 0.3292], ["F", "8j", 0.1188, 0.2867, 0.8729], ["F", "8j", 0.1216, 0.0956, 0.8788], ["F", "8j", 0.1325, 0.4041, 0.3509]], "relaxed_in": "r²SCAN-L", "starting_structure": "a calculated one from the Materials Project", "before_relaxation": {"space_group": "C2/m", "cell": {"a": 9.51, "b": 14.378, "c": 4.941, "beta": 98.57}, "sites": [["Nb", "4g", 0, 0.2051, 0], ["Nb", "4i", 0.2626, 0, 0.7419], ["F", "4i", 0.1276, 0, 0.4227], ["F", "4i", 0.3468, 0, 0.1153], ["F", "8j", 0.1129, 0.1861, 0.3434], ["F", "8j", 0.122, 0.2904, 0.873], ["F", "8j", 0.1235, 0.0963, 0.8799], ["F", "8j", 0.1273, 0.4021, 0.3538]]}}, "values": {"volume_Å3_per_atom": 14.48, "density_g_per_cm3": 3.59, "formation_energy_eV_per_atom": -3.199, "band_gap_eV": 5.01, "least_direct_gap_eV": 5.04, "magnetic_order": "none"}, "notes_on_the_results": {"notes": ["Relaxed NbF₅: space group C2/m, 24 atoms in the primitive cell, 14.48 Å³ per atom, 3.59 g/cm³", "Neighbours: Nb1 and Nb2 have 6 F at 1.84 to 2.09 Å [NbF₆ octahedron, uneven bonds, angles 83 to 98°]. F1, F2, F3, F4 and F6 have 1 Nb at 1.84 to 1.87 Å. F5 has 2 Nb at 2.08 and 2.09 Å (173° apart).", "The strongest bonds, judged by their lengths, form separate Nb₄F₂₀ groups, and the shortest contact between those is F–F at 2.66 Å.", "Formation energy: −3.199 eV per atom, from bcc Nb (space group Im-3m) and F₂ molecules.", "Magnetism: no moments survive from a start with parallel spins.", "Band gap (r²SCAN-L): 5.01 eV, indirect, from Γ to the zone-boundary point k = (0, 1, 0). The least direct gap is 5.04 eV, at a point near k = (0.2, 1, 0.3). Here k is in the reciprocal axes of the conventional cell."]}, "run_times": {"this_calculation": ["VASP, r²SCAN-L single point (24 atoms, 16 k-points, spin-polarised, light settings): 4.3 min on 16 vCPUs (AMD EPYC).", "The learned potential PET-OMat, finite-difference Hessian to precondition DFT's relaxation, 2 runs (24 atoms): 10 to 13 s each on 4 vCPUs (AMD EPYC).", "VASP, r²SCAN-L relaxation, 2 runs (24 atoms): 11 min (16 k-points, 7 steps) and 22 min (60 k-points, 4 steps) on 16 vCPUs.", "VASP, r²SCAN-L single point with band energies (24 atoms, 36 k-points, bands at 148 k-points): 23 min on 16 vCPUs (AMD EPYC).", "Together these used 16 vCPU-hours."]}}